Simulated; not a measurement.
{"formula": "K2BiF5", "space_group": "Pnma", "property": "relaxed structure and formation energy", "method": {"name": "r²SCAN", "program": "dft", "known_error": "On oxides and halides in our tests, it missed measured formation enthalpies by 0.07 eV per atom and volumes by 1% on average. Its competing phases and elements may have used any of our builds. Put on one zero, their energies agreed within 0.13 meV per atom in nine of ten, but about one magnetic run in fifty ended in another state."}, "notes": ["A learned potential took the relaxation's first steps, and DFT finished it. No distortion of lower symmetry was looked for, except any that an order of spins or orbitals brings, so the crystal may be unstable against one.", "The values with spin–orbit coupling rest on a further run, with no atom moved. All the others leave it out. In our tests on four compounds of Pb, formation energies lay 0.12 eV per atom below measured enthalpies on average without the coupling, and 0.03 below with it.", "The hull is built from a list of measured and predicted phases of these elements, in the same method. Most of those were relaxed by a learned potential and then loosely by DFT, which in a few left the potential's cell as it was.", "Without spin–orbit coupling, which lowers free atoms of Tl, Pb, Bi and Po, the cohesive energy is too high.", "A label such as F1 counts that element's sites, in the structure's order.", "The formation energy is relative to bcc K, rhombohedral Bi and F₂ molecules.", "Without spin–orbit coupling, the gap in r²SCAN of a compound of Pb, Bi or Po can be far wider than the real one, as it is in PbTe and Bi₂Te₃.", "With spin–orbit coupling a gap in r²SCAN is usually too narrow, so it needn't be nearer the real one than the gap without."], "caution": "Some of these results are doubtful; see the notes after them.", "values": {"formation_energy_eV_per_atom": -2.842, "energy_above_hull_meV_per_atom": 0, "cohesive_energy_eV_per_atom": 3.89, "band_gap_eV": 5.29, "gap_is_direct": true, "least_direct_gap_eV": 5.29, "density_g_per_cm3": 4.56, "volume_Å3_per_atom": 17.39, "magnetic_order": "none", "formation_energy_with_spin_orbit_eV_per_atom": -2.77, "band_gap_with_spin_orbit_eV": 4.61, "least_direct_gap_with_spin_orbit_eV": 4.61, "dimensions_of_bonding": 3, "is_polar": false, "nearest_neighbours_Å": {"Bi–F": 2.2, "K–F": 2.69}, "neighbours": {"K": "8 F at 2.69 to 2.90 Å", "Bi": "7 F at 2.20 to 2.53 Å", "F1": "1 Bi at 2.20 Å and 4 K (2 at 2.75 and 2 at 2.90 Å)", "F2": "1 Bi at 2.22 Å and 4 K (2 at 2.69 and 2 at 2.70 Å)", "F3": "1 Bi at 2.29 Å and 4 K (2 at 2.69 and 2 at 2.79 Å)", "F4": "2 Bi at 2.29 and 2.53 Å and 2 K at 2.73 and 2.76 Å"}, "shortest_distances_of_other_pairs_Å": {"K–K": 3.72, "K–Bi": 3.73, "Bi–Bi": 3.99}, "lowest_mixture_of_other_formulas": [{"formula": "KBiF4", "space_group": "Pnma", "share_of_atoms": 0.75, "formation_energy_eV_per_atom": -2.795, "structure_is_by_analogy": true}, {"formula": "KF", "space_group": "Fm-3m", "share_of_atoms": 0.25, "formation_energy_eV_per_atom": -2.929, "structure_is_from": "the Materials Project"}], "energy_above_that_mixture_meV_per_atom": -14}, "structure": {"cell": {"a": 11.195, "b": 7.514, "c": 6.617}, "sites": [["K", "8d", 0.1689, 0.0022, 0.0078], ["Bi", "4c", 0.044, 0.25, 0.5682], ["F", "4c", 0.1713, 0.25, 0.3143], ["F", "4c", 0.2189, 0.25, 0.7256], ["F", "4c", 0.4933, 0.25, 0.5967], ["F", "8d", 0.0951, 0.5414, 0.6176]], "relaxed_in": "r²SCAN", "before_relaxation": {"source": "a calculated one from the Materials Project", "space_group": "Pnma", "cell": {"a": 11.211, "b": 7.47, "c": 6.591}, "sites": [["K", "8d", 0.1691, 0.0013, 0.0046], ["Bi", "4c", 0.043, 0.25, 0.5648], ["F", "4c", 0.1708, 0.25, 0.3089], ["F", "4c", 0.219, 0.25, 0.7237], ["F", "4c", 0.4926, 0.25, 0.5989], ["F", "8d", 0.0951, 0.5446, 0.6128]]}}, "notes_on_the_results": {"notes": ["Through its 7 F, Bi shares edges with 2 Bi. That count leaves out K.", "Learned potentials relaxed some other structures of this formula and put them higher, and DFT didn't calculate them, so one may still be lower. The nearest is in space group Cmcm, and is estimated to lie about 50 meV per atom higher.", "The relaxed crystal is itself among the listed phases, one from the Materials Project, and the Materials Project or the COD lists a sample in its space group.", "No moments survive from a start with parallel spins.", "The band gap is direct, at Γ.", "Its band edges weren't searched for again with spin–orbit coupling, so its gap with that may be too wide."]}, "run_times": {"relaxation_and_ground_state": ["The learned potential PET-MAD, first guess at the structure, which DFT may not use (32 atoms): 15 s on 4 vCPUs (Intel Xeon).", "r²SCAN single point, 2 runs (32 atoms, 18 k-points): 20 s and 38 s (spin-polarised) on 4 vCPUs (AMD EPYC).", "r²SCAN single point (32 atoms, 72 k-points): 13 s on 16 vCPUs (AMD EPYC).", "r²SCAN relaxation (32 atoms, 18 k-points, 6 steps): 14 s on 16 vCPUs (AMD EPYC).", "r²SCAN single point with band energies (32 atoms, 18 k-points, bands at 54 k-points): 22 s on 16 vCPUs (AMD EPYC).", "r²SCAN single point with band energies (32 atoms, 18 k-points, bands at 4 k-points): 21 s on 4 vCPUs (AMD EPYC).", "r²SCAN+SOC single point with band energies (32 atoms, 18 k-points, bands at 12 k-points): 33 s on 16 vCPUs (AMD EPYC).", "Together these used 28 vCPU-minutes."]}}